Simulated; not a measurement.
{"material": "amorphous SiO₂/largely crystalline HfO₂ with an oxide layer of 50% Ba and 50% Bi", "family": "dipole layers between amorphous silica and largely crystalline hafnia", "design": {"dopant": "Ba", "codopant": "Bi", "share": 50}, "added_cations_1e14_per_cm2": {"Ba": 3.63, "Bi": 3.63}, "method": "Learned potentials made this structure. NEP89 quenched the two films, and PET-MAD relaxed them, and then, with every mass set to 25 u, melted the middle of the stack at 5000 K, held it at 3200 K for 4.5 ps, cooled it to 1400 K in 9 ps and then to 100 K, and relaxed it. r²SCAN at 500 eV (PAW, Γ point, dipole correction) then relaxed it for up to 12 steps, towards 0.12 eV/Å. Atoms tagged 0 stayed where the potentials put them, and those tagged 2 moved as one body. The undoped stacks' and crystalline oxides' values were calculated beforehand in the DFT code, with the same PAW files. A threshold shift is the vacuum step of a blank, which is the same stack with a layer of HfO₂, less this stack's.", "check_against_measurements": "This method missed its check: for six elements, differences between mean shifts were 0.32 V off, where 0.25 was allowed and predicting no change gives 0.44. That supports a large change's direction, and not its size. The other quantities are unchecked. No measured shift was compared for Ba. No measured shift was compared for Bi.", "limits": "There is no silicon channel, gate metal or fixed charge, and the layer was put at the interface by hand. The potentials have no explicit long-range electrostatics. PET-MAD's energies favour large dipoles more than r²SCAN's do, so it probably exaggerates differences between layers. The slab's free faces can set its gap. The melt's height is fixed by an assumed volume for each oxide, which the added thickness mostly repeats.", "note": "This is one small glass. Its step scatters from glass to glass by 0.6 to 1.2 V, depending on the layer, so only the mean of many is a prediction. A state's shares are as the DFT code divides it among the atoms, and another division would give other shares.", "zero_of_the_shifts": "The blank only adds HfO₂ to HfO₂, which should shift nothing, yet its vacuum step lies 0.26 ± 0.05 V from that of the stack with no layer, for an unknown cause. So the zero of these shifts is unsure by about that much, and those from the blank were mostly more negative than the measured ones.", "threshold_shift_of_all_cells_V": {"mean": -1.156, "standard_error": 0.077, "cells": 127, "mean_from_the_stack_with_no_layer": -0.893}, "r2SCAN": {"vacuum_step_hafnia_less_silica_eV": 0.192, "slab_gap_eV": 3.647, "highest_filled_state_shares": {"O": 0.91, "Si": 0.0, "Hf": 0.03, "Bi": 0.04, "Ba": 0.01}, "lowest_empty_state_shares": {"O": 0.5, "Si": 0.01, "Hf": 0.11, "Bi": 0.37, "Ba": 0.01}, "threshold_shift_V": -1.881, "largest_force_left_eV_per_angstrom": 0.089, "dopants": {"Ba": {"effective_coordination_number": 5.97, "oxygen_bond_angstrom": 2.685, "share_of_its_oxygens_on_Si": 0.16, "share_of_its_oxygens_on_Hf": 0.8}, "Bi": {"effective_coordination_number": 4.03, "oxygen_bond_angstrom": 2.21, "share_of_its_oxygens_on_Si": 0.18, "share_of_its_oxygens_on_Hf": 0.76}}, "Si_O_Si_bridges": 46, "oxygens_on_one_Si": 4, "O_O_bonds": 0}, "structure_from_the_learned_potentials": {"cell_angstrom": [10.5, 10.5, 30.0], "elements": "O O O O O O O O O Si O O Si Si O Si Si Si O O O O O O O Si O O O O O Si O O O O O O O O O O Si Si Si O Si O O O Si O O O Si Si O O Si Si Si O Si O Si Si O O Si O Si Si O Hf O O O O O O O Hf Hf O O O Hf Hf O Hf O O O Hf Hf O Hf O O O Hf O O O O O O Hf O O O O Hf O O Hf O Hf Hf O O O O Hf O Hf O O O O O Hf O Hf Hf O Hf Hf O Hf O Hf O O O O O O O Bi O Bi Ba O Bi O Bi Ba Ba O Ba O", "tags": "100100010010101110101101110110001101111000110010000000101110111110110000222121121221112121122211111112121211212221111122122112111222221221222122111111111111111111", "positions_angstrom": [[2.546, 2.504, 10.587], [7.977, 2.748, 7.116], [0.426, 9.484, 7.698], [2.308, 6.872, 12.277], [2.584, 2.646, 5.988], [4.185, 0.449, 6.449], [9.515, 9.741, 5.511], [1.561, 5.711, 10.101], [2.039, 4.202, 8.014], [7.746, 1.691, 8.311], [10.494, 9.856, 12.427], [6.371, 1.012, 7.854], [2.605, 1.131, 9.71], [0.568, 9.525, 6.071], [7.079, 3.627, 11.932], [5.245, 4.876, 9.877], [1.324, 5.726, 11.695], [9.56, 9.828, 8.486], [6.056, 9.499, 10.936], [1.297, 8.131, 5.574], [8.461, 6.165, 10.373], [4.037, 0.422, 9.945], [8.597, 4.931, 5.874], [8.6, 8.125, 12.147], [7.481, 2.179, 9.832], [2.368, 2.819, 12.202], [0.085, 3.268, 6.486], [5.64, 4.73, 13.924], [5.527, 5.636, 11.314], [8.351, 9.051, 7.73], [9.152, 0.88, 8.315], [5.559, 10.349, 7.107], [3.487, 2.874, 13.295], [10.323, 6.122, 12.177], [2.138, 6.81, 7.75], [1.5, 0.148, 10.408], [9.557, 9.34, 10.016], [5.838, 1.398, 11.819], [1.472, 4.212, 12.282], [9.245, 4.48, 8.458], [2.243, 1.184, 8.14], [7.773, 6.522, 7.825], [8.803, 6.557, 11.884], [3.348, 8.135, 12.184], [9.147, 3.828, 6.95], [1.614, 5.299, 5.691], [6.331, 2.596, 10.893], [8.038, 7.598, 5.488], [1.598, 0.23, 5.738], [6.657, 4.666, 9.085], [1.607, 3.85, 6.496], [4.051, 5.562, 9.008], [10.165, 6.702, 6.854], [6.602, 9.758, 5.967], [6.517, 10.475, 12.167], [1.216, 6.734, 6.415], [1.358, 1.524, 12.645], [0.933, 0.278, 18.74], [4.784, 9.48, 9.916], [2.69, 1.112, 6.571], [6.407, 5.002, 12.565], [4.448, 7.947, 13.327], [9.185, 9.498, 11.566], [3.825, 8.339, 10.618], [1.39, 0.011, 12.012], [8.066, 5.465, 9.006], [5.013, 3.31, 10.265], [8.142, 0.188, 11.89], [8.619, 6.443, 6.452], [5.19, 9.317, 8.339], [2.451, 5.576, 8.762], [8.099, 9.102, 6.118], [5.517, 3.995, 22.694], [4.048, 7.496, 24.082], [2.752, 2.249, 24.457], [1.401, 5.673, 20.876], [5.194, 9.246, 24.507], [6.946, 5.862, 20.773], [10.068, 5.109, 17.154], [8.047, 3.997, 22.504], [6.605, 3.322, 18.082], [6.634, 5.746, 22.985], [1.383, 2.249, 22.982], [1.554, 2.306, 20.902], [7.444, 4.934, 16.28], [1.437, 7.206, 18.772], [1.385, 9.248, 22.979], [0.068, 5.38, 19.061], [10.446, 2.246, 24.508], [5.649, 9.432, 19.175], [10.093, 9.191, 17.176], [2.753, 9.25, 24.454], [2.751, 5.752, 24.456], [4.048, 0.496, 24.084], [6.936, 3.934, 20.072], [4.598, 2.215, 16.335], [2.892, 3.917, 20.214], [6.254, 0.439, 18.046], [9.336, 9.243, 20.348], [6.958, 2.221, 20.894], [10.379, 0.689, 16.677], [2.798, 7.498, 22.497], [1.765, 9.193, 20.674], [5.192, 5.745, 24.507], [8.997, 1.564, 17.828], [8.002, 5.748, 24.461], [5.713, 7.421, 16.333], [4.964, 1.984, 18.429], [0.267, 3.998, 22.695], [4.345, 0.36, 19.795], [0.268, 7.498, 22.694], [10.446, 9.247, 24.507], [9.298, 7.497, 24.087], [7.261, 2.425, 15.429], [9.415, 7.032, 19.124], [5.816, 3.938, 15.752], [4.363, 4.965, 16.703], [0.228, 8.83, 19.013], [4.046, 3.995, 24.085], [8.048, 0.497, 22.503], [6.61, 9.172, 20.873], [8.004, 2.249, 24.462], [8.049, 7.496, 22.503], [8.69, 3.499, 17.143], [1.714, 4.356, 18.684], [6.635, 2.248, 22.987], [6.992, 7.969, 18.621], [10.077, 2.763, 15.85], [2.987, 2.193, 18.787], [2.797, 0.498, 22.498], [5.52, 0.498, 22.695], [9.3, 0.496, 24.086], [0.269, 0.497, 22.691], [1.383, 5.749, 22.981], [2.719, 7.263, 20.312], [5.194, 2.246, 24.512], [6.636, 9.247, 22.984], [2.391, 0.668, 20.1], [5.522, 7.496, 22.694], [9.298, 3.997, 24.089], [8.003, 9.25, 24.46], [7.996, 7.706, 20.39], [2.795, 3.998, 22.5], [10.445, 5.748, 24.509], [2.561, 9.556, 12.595], [4.183, 8.041, 18.992], [1.709, 1.106, 15.871], [4.878, 3.432, 19.897], [9.101, 0.229, 15.155], [3.536, 0.858, 14.888], [3.879, 5.705, 20.044], [7.046, 0.319, 15.741], [1.969, 3.792, 16.286], [4.101, 9.688, 16.064], [5.36, 6.238, 18.202], [7.763, 5.862, 12.909], [3.908, 7.742, 15.424], [9.25, 2.32, 13.553], [9.309, 1.357, 20.39], [8.93, 4.053, 19.296], [8.473, 7.269, 16.374], [6.278, 10.17, 13.701]]}, "structure_after_r2SCAN": {"cell_angstrom": [10.5, 10.5, 30.0], "elements": "O O O O O O O O O Si O O Si Si O Si Si Si O O O O O O O Si O O O O O Si O O O O O O O O O O Si Si Si O Si O O O Si O O O Si Si O O Si Si Si O Si O Si Si O O Si O Si Si O Hf O O O O O O O Hf Hf O O O Hf Hf O Hf O O O Hf Hf O Hf O O O Hf O O O O O O Hf O O O O Hf O O Hf O Hf Hf O O O O Hf O Hf O O O O O Hf O Hf Hf O Hf Hf O Hf O Hf O O O O O O O Bi O Bi Ba O Bi O Bi Ba Ba O Ba O", "tags": "100100010010101110101101110110001101111000110010000000101110111110110000222121121221112121122211111112121211212221111122122112111222221221222122111111111111111111", "positions_angstrom": [[2.551, 2.512, 10.549], [7.977, 2.748, 7.116], [0.426, 9.484, 7.698], [2.293, 6.924, 12.252], [2.584, 2.646, 5.988], [4.185, 0.449, 6.449], [9.515, 9.741, 5.511], [1.565, 5.694, 10.1], [2.039, 4.202, 8.014], [7.746, 1.691, 8.311], [10.61, 9.701, 12.351], [6.371, 1.012, 7.854], [2.629, 1.124, 9.704], [0.568, 9.525, 6.071], [7.094, 3.698, 11.841], [5.245, 4.881, 9.867], [1.36, 5.728, 11.7], [9.56, 9.828, 8.486], [6.111, 9.531, 10.89], [1.297, 8.131, 5.574], [8.491, 6.178, 10.35], [4.078, 0.452, 9.933], [8.597, 4.931, 5.874], [8.64, 8.112, 12.141], [7.486, 2.195, 9.817], [2.392, 2.77, 12.176], [0.085, 3.268, 6.486], [5.54, 4.695, 13.776], [5.527, 5.696, 11.258], [8.351, 9.051, 7.73], [9.152, 0.88, 8.315], [5.559, 10.349, 7.107], [3.531, 2.71, 13.246], [10.328, 6.042, 12.163], [2.138, 6.81, 7.75], [1.54, 0.124, 10.38], [9.589, 9.286, 9.985], [5.935, 1.403, 11.839], [1.599, 4.23, 12.306], [9.245, 4.48, 8.458], [2.243, 1.184, 8.14], [7.773, 6.522, 7.825], [8.821, 6.547, 11.87], [3.382, 8.159, 12.163], [9.147, 3.828, 6.95], [1.614, 5.299, 5.691], [6.336, 2.608, 10.886], [8.038, 7.598, 5.488], [1.598, 0.23, 5.738], [6.657, 4.666, 9.085], [1.607, 3.85, 6.496], [4.051, 5.562, 9.008], [10.165, 6.702, 6.854], [6.602, 9.758, 5.967], [6.622, 10.461, 12.149], [1.216, 6.734, 6.415], [1.317, 1.526, 12.554], [0.995, 0.35, 18.202], [4.813, 9.5, 9.92], [2.69, 1.112, 6.571], [6.391, 5.044, 12.504], [4.493, 7.942, 13.276], [9.253, 9.468, 11.546], [3.851, 8.352, 10.59], [1.439, -0.005, 11.993], [8.066, 5.465, 9.006], [5.01, 3.316, 10.267], [8.235, 0.188, 11.792], [8.619, 6.443, 6.452], [5.19, 9.317, 8.339], [2.451, 5.576, 8.762], [8.099, 9.102, 6.118], [5.422, 4.09, 22.115], [3.952, 7.59, 23.503], [2.656, 2.344, 23.878], [1.349, 5.807, 20.309], [5.098, 9.34, 23.928], [6.967, 5.97, 20.229], [10.221, 5.182, 16.601], [7.951, 4.092, 21.925], [6.837, 3.449, 17.64], [6.538, 5.84, 22.406], [1.288, 2.343, 22.403], [1.491, 2.4, 20.329], [7.733, 4.871, 15.68], [1.455, 7.308, 18.179], [1.289, 9.342, 22.4], [0.193, 5.51, 18.484], [10.35, 2.34, 23.929], [5.602, 9.453, 18.454], [10.103, 9.281, 16.631], [2.657, 9.345, 23.875], [2.655, 5.846, 23.876], [3.952, 0.59, 23.505], [7.182, 4.061, 19.625], [4.847, 2.195, 16.144], [2.948, 4.013, 19.724], [6.535, 0.586, 17.828], [9.332, 9.334, 19.803], [6.795, 2.273, 20.254], [10.709, 0.742, 16.136], [2.702, 7.592, 21.918], [1.711, 9.269, 20.134], [5.097, 5.84, 23.928], [9.065, 1.488, 17.188], [7.906, 5.843, 23.882], [5.822, 7.065, 15.899], [5.203, 2.065, 18.27], [0.172, 4.093, 22.116], [4.345, 0.32, 19.28], [0.173, 7.592, 22.115], [10.35, 9.342, 23.928], [9.203, 7.592, 23.508], [7.467, 2.419, 15.119], [9.44, 7.1, 18.603], [5.985, 3.925, 15.583], [4.468, 4.847, 16.545], [0.214, 8.891, 18.454], [3.951, 4.089, 23.506], [7.952, 0.592, 21.924], [6.491, 9.198, 20.262], [7.908, 2.344, 23.883], [7.953, 7.591, 21.924], [8.914, 3.551, 16.657], [1.876, 4.496, 18.151], [6.539, 2.342, 22.408], [7.031, 8.063, 18.034], [10.415, 2.769, 15.478], [3.185, 2.31, 18.478], [2.702, 0.592, 21.919], [5.424, 0.592, 22.116], [9.204, 0.59, 23.507], [0.173, 0.592, 22.112], [1.287, 5.843, 22.402], [2.676, 7.384, 19.784], [5.098, 2.341, 23.933], [6.54, 9.341, 22.405], [2.406, 0.75, 19.613], [5.426, 7.591, 22.115], [9.202, 4.091, 23.51], [7.907, 9.344, 23.881], [7.974, 7.848, 19.822], [2.699, 4.092, 21.921], [10.349, 5.842, 23.93], [2.663, 9.609, 12.566], [4.141, 7.976, 18.406], [2.114, 0.964, 15.527], [5.025, 3.791, 19.339], [9.476, 0.389, 14.585], [4.05, 0.738, 14.767], [3.892, 5.845, 19.788], [7.603, 0.387, 15.716], [2.247, 3.81, 15.758], [4.622, 9.66, 16.224], [5.366, 6.135, 18.039], [7.745, 5.892, 12.873], [4.031, 7.788, 15.406], [9.303, 2.495, 13.199], [9.224, 1.334, 19.791], [9.126, 4.08, 18.798], [8.421, 7.288, 15.829], [6.436, 10.102, 13.662]]}, "run_times": ["melt and quench of 2 cells with the learned potential PET-MAD, 64 runs (162 atoms): 2,281 to 5,493 s each on 4 vCPUs (AMD EPYC, Intel Xeon).", "r²SCAN relaxation, 128 runs (162 atoms): 98 to 1,058 s each on 16 vCPUs (AMD EPYC, Intel Xeon).", "HSE06 single point, 4 runs (162 atoms): 398 to 1,083 s each on 16 vCPUs (AMD EPYC, Intel Xeon)."]}